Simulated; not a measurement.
{"formula": "V3Ga4", "space_group": "P4/nmm", "property": "magnetic moments under pressure", "method": {"name": "r²SCAN, from cells of slightly less and more volume with the shape and atoms relaxed, at 0 K", "program": "dft", "known_error": "In our tests of r²SCAN on three strongly magnetic metals, the net moment's fall with pressure was within 12% of the measured one in two of them, but three times too small in YFe₂, and in 29 crystals whose d ln m/d ln V was 1 or more, another meta-GGA found no magnetic order in half, and typically differed by a factor of two in the rest."}, "notes": ["r²SCAN can give V, Cr or Mn moments that are too large, or that the real metal lacks, and may then make it far too soft. In one test, on ten metals in which a third or more of the atoms were of those elements and had at least 1 μB, three bulk moduli were 24 to 43% below the measured ones, and the rest within 18%.", "The remaining notes are on the crystal's structure and ground state.", "r²SCAN can give a metal moments that are too large, or that the real one lacks, and can choose the wrong order.", "r²SCAN's large moments on V made several metals' volumes over 5% too large in our tests."], "caution": "The crystal's structure or ground state is in some doubt; see the notes after the results.", "values": {"log_moment_slope_with_log_volume": 2.24, "hydrostatic_bulk_modulus_GPa": 114}, "structure": {"origin_choice": 2, "cell": {"a": 6.34, "c": 10.361}, "sites": [["V", "2a", 0.75, 0.25, 0], ["V", "2b", 0.75, 0.25, 0.5], ["V", "2c", 0.25, 0.25, 0.1282], ["V", "2c", 0.25, 0.25, 0.6348], ["V", "4f", 0.75, 0.25, 0.2496], ["Ga", "8j", 0.0447, 0.0447, 0.3747], ["Ga", "8j", 0.0471, 0.0471, 0.8752]], "relaxed_in": "r²SCAN", "starting_structure": "a calculated one from the Alexandria database"}, "ground_state": {"method": "r²SCAN", "program": "dft", "energy_above_hull_meV_per_atom": 44, "magnetic_order": "ferrimagnetic"}, "notes_on_the_results": {"notes": ["With 2% less and more volume (steps of 0.02 in ln V), and the shape and atoms relaxed, in the same magnetic order, the pressure changes by +2.40 and −2.17 GPa, which is a bulk modulus of 114 GPa. Each 1% of volume changes a by 0.30% and c by 0.41%.", "The integral of the spin density's size, which is 0.82 μB per atom, changes by −4.57% when squeezed and by +4.40% when stretched, so d ln m/d ln V is 2.24. The net moment changes by −0.007 and +0.004 μB per formula unit.", "The remaining notes are on the crystal's structure and ground state.", "The crystal's relaxation began in space group I4/mmm with 7 atoms in the primitive cell, and didn't keep that symmetry.", "Against the structure on which the magnetic orders were first compared, the lowest one's relaxation strains the crystal by up to 1.3% and shifts atoms by up to 0.10 Å."]}, "run_times": {"this_property": ["r²SCAN relaxation in a fixed cell, 5 runs (28 atoms, 216 k-points, spin-polarised): from 68 s (1 step) to 4.7 min (5 steps) on 16 vCPUs (Intel Xeon), summing to 15 min."]}}